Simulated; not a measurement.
{"formula": "Sc2HBr3", "space_group": "C2/m", "property": "orbital make-up of the electronic states", "method": {"name": "r²SCAN+rVV10, with Löwdin's projections of the states", "program": "our DFT code", "known_error": "In our tests on 61 crystals, our DFT code and VASP agreed within 0.05 eV on a centre and 1 point on a share nine times in ten, but another choice of orbitals often changes a share by 10 to 60% of itself, and typically moves a centre by 0.1 eV, or by 0.3 for an early metal's d and 0.7 for a metal's p."}, "notes": ["Our DFT code projects the states on free atoms' orbitals, made orthogonal by Löwdin's method, and our own script averages over energy, so counts and shares are approximate.", "A shell's centre is the mean energy of the middle 80% of its filled states, over all its element's atoms, and its marks are the means around their 10% and 90% points. Its count includes its share of the bonds, so a formally empty shell has one too.", "Energies are from the Fermi level, and states are counted down to −12 eV, or −17 for Sc 3d and Br 4p. A shell may have gaps between its marks, so its centre is a mean and needn't be a level. Weight in a distant band can pull a mark far out, and the centre too.", "Densities of states are of both spins, and are converged to about 5%, except beside narrow peaks and in dips. Those at the Fermi level are averaged over about 0.1 eV, so beside a steep edge they take in its tail.", "The rest of the states lies in shells that aren't named, such as most elements' outer s, or in no orbital, as between the atoms. Most metals' empty p shells aren't projected on, so their neighbours' counts and shares take in part of that weight.", "The d shell of Sc is wide enough to take in part of the neighbours' states, so its weight in the filled states and at the Fermi level can be too high.", "These states are calculated without spin–orbit coupling, which would split Br 4p.", "The remaining notes are on the crystal's structure and ground state.", "Without a U, r²SCAN+rVV10 can turn an insulating oxide or halide with moments into a metal.", "r²SCAN+rVV10 can give a metal moments that are too large, or that the real one lacks, and can choose the wrong order."], "caution": "The crystal's structure or ground state is in some doubt; see the notes after the results.", "structure": {"cell": {"a": 16.661, "b": 3.604, "c": 9.919, "beta": 109.35}, "sites": [["Sc", "4i", 0.0816, 0, 0.2641], ["Sc", "4i", 0.4203, 0, 0.0301], ["H", "4i", 0.4532, 0, 0.8492], ["Br", "4i", 0.0823, 0, 0.7607], ["Br", "4i", 0.1987, 0, 0.134], ["Br", "4i", 0.3598, 0, 0.5327]], "relaxed_in": "r²SCAN+rVV10", "starting_structure": "a calculated one from the Alexandria database"}, "values": {"filled_shells": {"Sc 3d": {"electrons_per_atom": 1.8, "centre_eV": -3.33, "lower_mark_eV": -6.6, "upper_mark_eV": -0.3}, "H 1s": {"electrons_per_atom": 1.3, "centre_eV": -6.48, "lower_mark_eV": -7.7, "upper_mark_eV": -4.7}, "Br 4p": {"electrons_per_atom": 5.4, "centre_eV": -5.27, "lower_mark_eV": -6.5, "upper_mark_eV": -4.1}}, "states_at_the_fermi_level_per_eV_per_atom": 0.26, "mean_states_per_eV_per_atom_in_ranges_from_the_fermi_level": {"−1.5 to 0 eV": 0.15, "−0.3 to 0 eV": 0.26, "0 to 0.3 eV": 0.36, "0 to 1.5 eV": 0.78}, "shares_at_the_fermi_level_percent": {"Sc 3d": 89, "Br 4p": 7, "the rest": 4}, "states_at_the_fermi_level_per_eV_per_atom_of_its_element": {"Sc 3d": 0.68, "H 1s": 0.0, "Br 4p": 0.034}}, "ground_state": {"method": "r²SCAN+rVV10", "program": "our DFT code", "energy_above_hull_meV_per_atom": 64, "magnetic_order": "ferromagnetic", "kind_of_order_is_decided_in_this_method": false}, "notes_on_the_results": {"notes": ["Within 1.5 eV of the Fermi level the density of states, per eV and atom and averaged over about 0.1 eV, is highest (1.30) at +0.75 eV. It stays above half of that from +0.48 to +1.33 eV. Unaveraged, it is under 0.002, as in a gap or a very light band, from about −1.03 to −0.83 eV.", "The remaining notes are on the crystal's structure and ground state.", "The magnetic order is undecided, since the lowest states are too close to rank with confidence."]}, "run_times": {"this_property": ["Our DFT code, r²SCAN+rVV10 single point with density of states (12 atoms, 400 k-points, 2,527-point k-mesh for the density of states, spin-polarised): 3.8 min on 16 vCPUs (Intel Xeon)."]}}